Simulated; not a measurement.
{"formula": "SrSnF6", "space_group": "Fm-3m", "property": "point defect", "of": {"defect": "interstitial H"}, "method": {"name": "HSE06 supercell at one k-point, with the atoms held where r²SCAN left them after a search in PBEsol, and corrected for its size", "program": "VASP 6.6.1, with our DFT code for the band gap and the permittivities, and pydefect 0.10.1 for the correction", "known_error": "Hydrogen's levels were 0.09 eV from measured ones on average in eight semiconductors, though in wide gaps it came out deep where a shallow state is also seen."}, "notes": ["Charges from +1 to −1 were calculated, in a supercell of 48 atoms whose images lie 10.7 Å apart. There, at one mean-value k-point, away from Γ, VASP relaxed eight defect structures with PBEsol, and then, with r²SCAN, the best at each charge that the defect held. A relaxation stops, often at its first step in the second functional, once it is predicted to gain under 4 meV more in the first or 8 meV in the second, and that gain is counted. One that runs out of steps may have up to 50 meV left. The size correction (after Kumagai and Oba) uses a static permittivity of 4.3.", "VASP then ran HSE06 on three of the defect's structures and on the perfect cell, with the atoms held. Those are the states that were stable in r²SCAN or might become so, and the hybrid hasn't tested any other charge. The valence-band top is the perfect cell's highest level, moved by r²SCAN's step from its k-point to the true top, and the gap of 8.1 eV is HSE06's by our DFT code. These values leave out spin–orbit coupling, which hardly changes the ground state's gap.", "Only its likeliest places were calculated, so a lower one may have been missed. Only the nearest neighbours are listed, so longer bonds may be left out.", "The remaining notes are on the crystal's structure and ground state.", "The gap of a halide in r²SCAN is typically 25 to 35% too narrow, by our tests."], "caution": "Some of these results are doubtful; see the notes after them.", "structure": {"cell": {"a": 8.756}, "sites": [["Sr", "4a", 0, 0, 0], ["Sn", "4b", 0.5, 0.5, 0.5], ["F", "24e", 0.275, 0, 0]], "relaxed_in": "r²SCAN", "starting_structure": "a calculated one, made by putting other elements into a structure from the Materials Project or the Crystallography Open Database and relaxing it with the learned potential PET-OMat"}, "values": {"host_band_gap_eV": 8.1, "stable_charges": [1, -1], "further_charges_may_be_stable": true, "transition_levels": [{"charges": "+1/-1", "above_valence_band_eV": 6.09, "below_conduction_band_eV": 2.0}]}, "ground_state": {"method": "r²SCAN", "program": "our DFT code", "energy_above_hull_meV_per_atom": 16, "magnetic_order": "none"}, "notes_on_the_results": {"notes": ["As the Fermi level rises through the gap, the defect's charge goes from +1 to −1. (+1/−1) lies 6.09 eV above the valence-band top and 2.00 eV below the conduction-band bottom. It takes more than one electron at once, but there the charge 0 lies 0.06 eV higher, so near that a negative U isn't shown.", "Counting from the valence-band top, the study from r²SCAN's energies, in the same gap, has (+1/−1) at 5.99 eV.", "At a charge of +1, it has 2 F at 1.13 to 1.19 Å. At a charge of −1, it has 1 Sn at 1.71 Å, and 3 F atoms have moved 0.6 to 0.7 Å away from it.", "At a charge of −1 at least one starting structure didn't settle, or rearranged the whole cell, and is left out.", "HSE06 often makes so wide a gap too narrow, by a few tenths of an eV or, in the widest, by over 2 eV, so levels may lie further from one edge or both than is given, and one just inside the true gap may be missed.", "The remaining notes are on the crystal's structure and ground state.", "The crystal lies 16 meV per atom above another structure of this formula, one from our own calculations in space group P4_2/m."]}, "run_times": {"this_property": ["Our DFT code, HSE06 single point (8 atoms, 3×3×3 k-mesh): 7 s on 16 vCPUs (AMD EPYC).", "Our DFT code, r²SCAN single point with band energies (8 atoms, 5×5×5 k-mesh, bands at 4 k-points): 7 s on 4 vCPUs (AMD EPYC).", "Our DFT code, r²SCAN DFPT Γ-point phonons, permittivity and Born charges with their ground state (8 atoms, 4×4×4 k-mesh, further k-points of its own for the field's response): 36 s on 4 vCPUs (AMD EPYC).", "pydefect, finite-size charge corrections, 10 runs: 1 to 3 s each on 4 vCPUs (AMD EPYC), summing to 21 s.", "Its runs, timed or not, include those on the perfect crystal, and the semilocal search for the defect's structures."]}}